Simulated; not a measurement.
{"formula": "YbGeF7", "space_group": "P2_1", "property": "refractive index and optical absorption", "method": {"name": "r²SCAN by independent particles, moved to HSE06's gap, without excitons, local fields, phonons or spin–orbit coupling", "program": "dft", "known_error": "We have no test on compounds of ytterbium, and in our tests on 54 other crystals with direct gaps over 1.2 eV, it missed the refractive index measured below the gap by 3% on average."}, "notes": ["Spin–orbit coupling, which is left out, splits a partly filled f shell, and may change the gap and this spectrum markedly.", "The onsets share the error of HSE06's gap. We have no test on such magnets, and in our tests on 44 magnetic insulators of 3d metals HSE06 missed the measured gap by 0.7 eV on average.", "The remaining notes are on the crystal's structure and ground state.", "r²SCAN binds trivalent Yb too weakly, by about 0.6 eV for each Yb atom beyond its usual error, and divalent YbCl₂ by 0.4, in our tests against measurement. It also puts Yb's filled 4f levels too high, which narrows the gap of a compound of divalent Yb or closes it.", "Beside the open 4f shell of trivalent Ce, Eu or Yb, the gap in r²SCAN usually opens at the 4f levels, and was 4 to 8 times too narrow in our tests on five oxides.", "With spin–orbit coupling a gap in r²SCAN is usually too narrow, so it needn't be nearer the real one than the gap without.", "r²SCAN can choose the wrong magnetic order, or give one to a crystal that really has none."], "caution": "Some of these results are doubtful; see the notes after them.", "values": {"refractive_index_at_long_wavelengths": 1.41, "electronic_permittivity": 1.99, "refractive_index_at_589_nm": 1.41, "refractive_index_at_589_nm_by_polarisation": {"at 23° from a": 1.41, "along b": 1.41, "at 36° from c": 1.42}, "birefringence_at_long_wavelengths": 0.014, "birefringence_at_589_nm": 0.014, "abbe_number": 150, "onset_of_direct_absorption_at_1_per_μm_eV": 6.27, "onset_above_band_gap_eV": 0.0, "onset_of_direct_absorption_at_10_per_μm_eV": 12.67, "direct_absorption_at_589_nm_per_μm": 0, "efficiency_of_an_ideal_solar_cell_0.5_μm_thick_by_direct_absorption_percent": 0.0}, "structure": {"cell": {"a": 5.736, "b": 5.36, "c": 7.819, "beta": 103.17}, "sites": [["Yb", "2a", 0.1565, 0, 0.1907], ["Ge", "2a", 0.3138, 0.0153, 0.7239], ["F", "2a", 0.0984, 0.768, 0.7077], ["F", "2a", 0.0723, 0.6735, 0.0274], ["F", "2a", 0.0789, 0.2472, 0.6948], ["F", "2a", 0.2783, 0.0071, 0.4904], ["F", "2a", 0.3604, 0.0301, 0.9574], ["F", "2a", 0.4371, 0.3002, 0.2537], ["F", "2a", 0.48, 0.7698, 0.2701]], "relaxed_in": "r²SCAN", "starting_structure": "a guess, made by putting other elements into another crystal's structure, and relaxing or resizing it with learned potentials"}, "ground_state": {"method": "r²SCAN", "program": "dft", "energy_above_hull_meV_per_atom": 0, "magnetic_order": "ferromagnetic", "kind_of_order_is_decided_in_this_method": false}, "notes_on_the_results": {"notes": ["The shift to HSE06's gap, of 5.11 eV, is probably set by d or f levels. It would then be false for the other transitions, and this spectrum far from the real one.", "Every transition is moved up by 5.11 eV, which makes the least direct gap 6.27 eV, as in HSE06. That is also its band gap.", "The transition across r²SCAN's least direct gap, at Γ, is forbidden or nearly so: its Kane energy 2|p|²/m is under 0.01 eV. No transition at that point up to 3.0 eV higher has a mean Kane energy of 1 eV.", "The polarisations' onsets lie close together: their spread, from where one reaches 1 per μm to where all do, is 0.07 eV.", "Up to 13 eV, the mean ε₂, smoothed by 0.1 eV, has a peak of 0.11 at 8.0 eV.", "The shift exceeds the gap that it corrects, so the strength of the absorption near the edge is uncertain. Where that absorption is strong, the index is uncertain too, even at long wavelengths. In a magnet one shift for all transitions is crude, and those within an ion's own shell, which colour many such crystals, are missing. r²SCAN misplaces the f levels of Yb, so the transitions from or to them are unreliable.", "The remaining notes are on the crystal's structure and ground state.", "The magnetic order is undecided, since the lowest states are too close to rank with confidence."]}, "run_times": {"this_property": ["HSE06 single point with band energies (18 atoms, 36 k-points, bands at 6 k-points, spin-polarised): 16 min on 16 vCPUs (AMD EPYC).", "r²SCAN single point with independent-particle optics, 2 runs (18 atoms, 210 k-points, spin-polarised): 6.5 min (1 k-point for the optics, 34 empty bands) and 17 min (62 empty bands, k·p interpolation between the k-points) on 16 vCPUs.", "Together these used 10 vCPU-hours."]}}